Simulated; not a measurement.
{"series": "Ions by the loss of H from MH2Cl2, in the gas", "what_changes": "the central atom, M", "about": "These values are gathered from the members' own records, and the series may have further members that aren't given here. A pair of members is compared in the methods that have both. The methods disagree on it if two put it in opposite orders, each by more than any stated margin, and it's otherwise too close to tell if one is within that margin. Signs are counted likewise. A percentage is null where the mean size is within the margin. Agreement between methods doesn't show that they're right.", "quantities": [{"quantity": "the threshold at 0 K of dissociative attachment, with the electron on what is lost, in eV", "methods_and_checks": ["A threshold is the least energy that an electron has to bring for the parts at rest, with no barrier or resonance calculated, and a negative one means that the step gives out energy. Single points in PySCF, in a triple-zeta basis with diffuse functions (quadruple zeta for CCSD(T)), on ωB97X-D3(BJ) structures, with a shared spin–orbit shift and, unless the value is vertical, zero-point energy. A member may never have been made. Each ion has the lowest form that any start reached. Other isomers weren't searched for, and may lie lower. Thresholds of attachment aren't checked against measurements."], "members": [{"member": "e⁻ + TiH2Cl2 → TiHCl2 + H⁻", "ωB97M-V": 1.36, "PBE0-D3(BJ)": 1.51, "r²SCAN-D4": 1.68, "B2GP-PLYP-D3(BJ)": 1.7, "CCSD(T)": 1.6}, {"member": "e⁻ + ZrH2Cl2 → ZrHCl2 + H⁻", "ωB97M-V": 2.22, "PBE0-D3(BJ)": 2.29, "r²SCAN-D4": 2.25, "B2GP-PLYP-D3(BJ)": 2.41, "CCSD(T)": 2.28}, {"member": "e⁻ + HfH2Cl2 → HfHCl2 + H⁻", "ωB97M-V": 2.56, "PBE0-D3(BJ)": 2.59, "r²SCAN-D4": 2.53, "B2GP-PLYP-D3(BJ)": 2.72, "CCSD(T)": 2.58}, {"member": "e⁻ + TaH2Cl2 → TaHCl2 + H⁻", "ωB97M-V": 2.25, "PBE0-D3(BJ)": 2.29, "r²SCAN-D4": 2.26, "B2GP-PLYP-D3(BJ)": 2.43, "CCSD(T)": 2.25}, {"member": "e⁻ + MoH2Cl2 → MoHCl2 + H⁻", "ωB97M-V": 1.71, "PBE0-D3(BJ)": 1.82, "r²SCAN-D4": 1.89, "B2GP-PLYP-D3(BJ)": 1.95, "CCSD(T)": 1.77}, {"member": "e⁻ + WH2Cl2 → WHCl2 + H⁻", "ωB97M-V": 2.16, "PBE0-D3(BJ)": 2.23, "r²SCAN-D4": 2.29, "B2GP-PLYP-D3(BJ)": 2.37, "CCSD(T)": 2.14}, {"member": "e⁻ + RuH2Cl2 → RuHCl2 + H⁻", "ωB97M-V": 1.61, "PBE0-D3(BJ)": 1.76, "r²SCAN-D4": 1.86, "B2GP-PLYP-D3(BJ)": 1.92, "CCSD(T)": 1.73}, {"member": "e⁻ + IrH2Cl2 → IrHCl2 + H⁻", "ωB97M-V": 1.94, "PBE0-D3(BJ)": 2.1, "r²SCAN-D4": 2.06, "B2GP-PLYP-D3(BJ)": 2.21, "CCSD(T)": 2.01}, {"member": "e⁻ + CH2Cl2 → CHCl2 + H⁻", "ωB97M-V": 3.28, "PBE0-D3(BJ)": 3.28, "r²SCAN-D4": 3.12, "B2GP-PLYP-D3(BJ)": 3.46, "CCSD(T)": 3.35}, {"member": "e⁻ + SiH2Cl2 → SiHCl2 + H⁻", "ωB97M-V": 3.14, "PBE0-D3(BJ)": 3.09, "r²SCAN-D4": 2.99, "B2GP-PLYP-D3(BJ)": 3.29, "CCSD(T)": 3.19}, {"member": "e⁻ + GeH2Cl2 → GeHCl2 + H⁻", "ωB97M-V": 2.61, "PBE0-D3(BJ)": 2.68, "r²SCAN-D4": 2.58, "B2GP-PLYP-D3(BJ)": 2.84, "CCSD(T)": 2.76}, {"member": "e⁻ + SnH2Cl2 → SnHCl2 + H⁻", "ωB97M-V": 2.27, "PBE0-D3(BJ)": 2.32, "r²SCAN-D4": 2.2, "B2GP-PLYP-D3(BJ)": 2.44, "CCSD(T)": 2.36}], "agreement": {"margin": 0.05, "all methods": {"on_each_member's_sign": {"agree": 12, "disagree": 0}, "on_each_pair's_order": {"agree": 58, "disagree": 2, "too_close_to_tell": 6}}, "PBE0-D3(BJ) against ωB97M-V": {"on_each_member's_sign": {"agree": 12, "disagree": 0}, "on_each_pair's_order": {"agree": 62, "disagree": 0, "too_close_to_tell": 4}, "mean_difference": 0.0708, "mean_absolute_difference_as_percent_of_the_mean_size": 3.5, "mean_absolute_difference_in_changes_between_members_as_percent_of_their_mean_size": 11.0}, "r²SCAN-D4 against ωB97M-V": {"on_each_member's_sign": {"agree": 12, "disagree": 0}, "on_each_pair's_order": {"agree": 58, "disagree": 1, "too_close_to_tell": 7}, "mean_difference": 0.05, "mean_absolute_difference_as_percent_of_the_mean_size": 5.5, "mean_absolute_difference_in_changes_between_members_as_percent_of_their_mean_size": 26.7}, "B2GP-PLYP-D3(BJ) against ωB97M-V": {"on_each_member's_sign": {"agree": 12, "disagree": 0}, "on_each_pair's_order": {"agree": 60, "disagree": 0, "too_close_to_tell": 6}, "mean_difference": 0.219, "mean_absolute_difference_as_percent_of_the_mean_size": 9.7, "mean_absolute_difference_in_changes_between_members_as_percent_of_their_mean_size": 10.3}, "CCSD(T) against ωB97M-V": {"on_each_member's_sign": {"agree": 12, "disagree": 0}, "on_each_pair's_order": {"agree": 61, "disagree": 0, "too_close_to_tell": 5}, "mean_difference": 0.0758, "mean_absolute_difference_as_percent_of_the_mean_size": 3.5, "mean_absolute_difference_in_changes_between_members_as_percent_of_their_mean_size": 11.5}}}, {"quantity": "the threshold at 0 K of dissociative ionisation, in eV", "methods_and_checks": ["A threshold is the least energy that an electron has to bring for the parts at rest, with no barrier or resonance calculated, and a negative one means that the step gives out energy. Single points in PySCF, in a triple-zeta basis with diffuse functions (quadruple zeta for CCSD(T)), on ωB97X-D3(BJ) structures, with a shared spin–orbit shift and, unless the value is vertical, zero-point energy. A member may never have been made. Each ion has the lowest form that any start reached. Other isomers weren't searched for, and may lie lower. The check that follows covers only the members that are marked as within it. On 16 measured thresholds of dissociative ionisation (of halomethanes, three hydrides and three carbonyls), ωB97M-V is off by a mean of 0.25 eV (2.1%), which passes the limit of 3% that was set beforehand, as do its trends."], "members": [{"member": "e⁻ + TiH2Cl2 → TiHCl2⁺ + H + 2 e⁻", "note": "The triplet of TiHCl2⁺ lies too close to its singlet to be sure of its spin.", "ωB97M-V": 10.95, "PBE0-D3(BJ)": 10.77, "r²SCAN-D4": 10.78, "B2GP-PLYP-D3(BJ)": 10.78, "CCSD(T)": 10.89}, {"member": "e⁻ + ZrH2Cl2 → ZrHCl2⁺ + H + 2 e⁻", "ωB97M-V": 10.65, "PBE0-D3(BJ)": 10.48, "r²SCAN-D4": 10.51, "B2GP-PLYP-D3(BJ)": 10.55, "CCSD(T)": 10.66}, {"member": "e⁻ + HfH2Cl2 → HfHCl2⁺ + H + 2 e⁻", "ωB97M-V": 10.9, "PBE0-D3(BJ)": 10.72, "r²SCAN-D4": 10.79, "B2GP-PLYP-D3(BJ)": 10.79, "CCSD(T)": 10.89}, {"member": "e⁻ + TaH2Cl2 → TaHCl2⁺ + H + 2 e⁻", "ωB97M-V": 10.84, "PBE0-D3(BJ)": 10.69, "r²SCAN-D4": 10.7, "B2GP-PLYP-D3(BJ)": 10.69, "CCSD(T)": 10.82}, {"member": "e⁻ + MoH2Cl2 → MoHCl2⁺ + H + 2 e⁻", "ωB97M-V": 11.31, "PBE0-D3(BJ)": 11.18, "r²SCAN-D4": 11.21, "B2GP-PLYP-D3(BJ)": 11.13, "CCSD(T)": 11.23}, {"member": "e⁻ + WH2Cl2 → WHCl2⁺ + H + 2 e⁻", "ωB97M-V": 11.09, "PBE0-D3(BJ)": 10.94, "r²SCAN-D4": 10.97, "B2GP-PLYP-D3(BJ)": 10.91, "CCSD(T)": 10.97}, {"member": "e⁻ + RuH2Cl2 → RuHCl2⁺ + H + 2 e⁻", "ωB97M-V": 12.14, "PBE0-D3(BJ)": 11.99, "r²SCAN-D4": 11.99, "B2GP-PLYP-D3(BJ)": 11.97, "CCSD(T)": 12.17}, {"member": "e⁻ + IrH2Cl2 → IrHCl2⁺ + H + 2 e⁻", "ωB97M-V": 12.46, "PBE0-D3(BJ)": 12.23, "r²SCAN-D4": 12.19, "B2GP-PLYP-D3(BJ)": 12.33, "CCSD(T)": 12.46}, {"member": "e⁻ + SiH2Cl2 → SiHCl2⁺ + H + 2 e⁻", "ωB97M-V": 11.59, "PBE0-D3(BJ)": 11.57, "r²SCAN-D4": 11.6, "B2GP-PLYP-D3(BJ)": 11.56, "CCSD(T)": 11.69}, {"member": "e⁻ + GeH2Cl2 → GeHCl2⁺ + H + 2 e⁻", "ωB97M-V": 11.54, "PBE0-D3(BJ)": 11.48, "r²SCAN-D4": 11.54, "B2GP-PLYP-D3(BJ)": 11.5, "CCSD(T)": 11.62}, {"member": "e⁻ + SnH2Cl2 → SnHCl2⁺ + H + 2 e⁻", "ωB97M-V": 11.25, "PBE0-D3(BJ)": 11.14, "r²SCAN-D4": 11.21, "B2GP-PLYP-D3(BJ)": 11.16, "CCSD(T)": 11.28}], "agreement": {"margin": 0.05, "all methods": {"on_each_member's_sign": {"agree": 11, "disagree": 0}, "on_each_pair's_order": {"agree": 51, "disagree": 0, "too_close_to_tell": 4}}, "PBE0-D3(BJ) against ωB97M-V": {"on_each_member's_sign": {"agree": 11, "disagree": 0}, "on_each_pair's_order": {"agree": 51, "disagree": 0, "too_close_to_tell": 4}, "mean_difference": -0.139, "mean_absolute_difference_as_percent_of_the_mean_size": 1.2, "mean_absolute_difference_in_changes_between_members_as_percent_of_their_mean_size": 10.3}, "r²SCAN-D4 against ωB97M-V": {"on_each_member's_sign": {"agree": 11, "disagree": 0}, "on_each_pair's_order": {"agree": 52, "disagree": 0, "too_close_to_tell": 3}, "mean_difference": -0.112, "mean_absolute_difference_as_percent_of_the_mean_size": 1.0, "mean_absolute_difference_in_changes_between_members_as_percent_of_their_mean_size": 14.2}, "B2GP-PLYP-D3(BJ) against ωB97M-V": {"on_each_member's_sign": {"agree": 11, "disagree": 0}, "on_each_pair's_order": {"agree": 52, "disagree": 0, "too_close_to_tell": 3}, "mean_difference": -0.123, "mean_absolute_difference_as_percent_of_the_mean_size": 1.1, "mean_absolute_difference_in_changes_between_members_as_percent_of_their_mean_size": 9.8}, "CCSD(T) against ωB97M-V": {"on_each_member's_sign": {"agree": 11, "disagree": 0}, "on_each_pair's_order": {"agree": 52, "disagree": 0, "too_close_to_tell": 3}, "mean_difference": -0.00364, "mean_absolute_difference_as_percent_of_the_mean_size": 0.4, "mean_absolute_difference_in_changes_between_members_as_percent_of_their_mean_size": 12.0}}}, {"quantity": "the threshold at 0 K of dissociative attachment, with the electron on what remains, in eV", "methods_and_checks": ["A threshold is the least energy that an electron has to bring for the parts at rest, with no barrier or resonance calculated, and a negative one means that the step gives out energy. Single points in PySCF, in a triple-zeta basis with diffuse functions (quadruple zeta for CCSD(T)), on ωB97X-D3(BJ) structures, with a shared spin–orbit shift and, unless the value is vertical, zero-point energy. A member may never have been made. Each ion has the lowest form that any start reached. Other isomers weren't searched for, and may lie lower. Thresholds of attachment aren't checked against measurements."], "members": [{"member": "e⁻ + TiH2Cl2 → TiHCl2⁻ + H", "note": "ωB97M-V is 0.38 eV from CCSD(T) for this value, so the main value is unsure.", "ωB97M-V": 0.23, "PBE0-D3(BJ)": 0.28, "r²SCAN-D4": 0.66, "B2GP-PLYP-D3(BJ)": 0.46, "CCSD(T)": 0.61}, {"member": "e⁻ + ZrH2Cl2 → ZrHCl2⁻ + H", "note": "The singlet of ZrHCl2⁻ lies too close to its triplet to be sure of its spin.", "ωB97M-V": 1.69, "PBE0-D3(BJ)": 1.54, "r²SCAN-D4": 1.59, "B2GP-PLYP-D3(BJ)": 1.7, "CCSD(T)": 1.73}, {"member": "e⁻ + HfH2Cl2 → HfHCl2⁻ + H", "ωB97M-V": 2.28, "PBE0-D3(BJ)": 2.16, "r²SCAN-D4": 2.16, "B2GP-PLYP-D3(BJ)": 2.17, "CCSD(T)": 2.11}, {"member": "e⁻ + TaH2Cl2 → TaHCl2⁻ + H", "note": "The doublet of TaHCl2⁻ lies too close to its quartet to be sure of its spin.", "ωB97M-V": 1.91, "PBE0-D3(BJ)": 1.74, "r²SCAN-D4": 1.85, "B2GP-PLYP-D3(BJ)": 1.93, "CCSD(T)": 1.9}, {"member": "e⁻ + MoH2Cl2 → MoHCl2⁻ + H", "ωB97M-V": 0.01, "PBE0-D3(BJ)": 0.01, "r²SCAN-D4": 0.23, "B2GP-PLYP-D3(BJ)": 0.07, "CCSD(T)": 0.01}, {"member": "e⁻ + WH2Cl2 → WHCl2⁻ + H", "ωB97M-V": 1.13, "PBE0-D3(BJ)": 1.04, "r²SCAN-D4": 1.22, "B2GP-PLYP-D3(BJ)": 1.17, "CCSD(T)": 1.05}, {"member": "e⁻ + RuH2Cl2 → RuHCl2⁻ + H", "ωB97M-V": -0.33, "PBE0-D3(BJ)": -0.08, "r²SCAN-D4": 0.21, "B2GP-PLYP-D3(BJ)": -0.1, "CCSD(T)": -0.08}, {"member": "e⁻ + IrH2Cl2 → IrHCl2⁻ + H", "ωB97M-V": -0.3, "PBE0-D3(BJ)": -0.13, "r²SCAN-D4": 0.04, "B2GP-PLYP-D3(BJ)": -0.23, "CCSD(T)": -0.24}, {"member": "e⁻ + SiH2Cl2 → SiHCl2⁻ + H", "ωB97M-V": 1.48, "PBE0-D3(BJ)": 1.45, "r²SCAN-D4": 1.54, "B2GP-PLYP-D3(BJ)": 1.55, "CCSD(T)": 1.57}, {"member": "e⁻ + GeH2Cl2 → GeHCl2⁻ + H", "ωB97M-V": 0.33, "PBE0-D3(BJ)": 0.34, "r²SCAN-D4": 0.36, "B2GP-PLYP-D3(BJ)": 0.38, "CCSD(T)": 0.45}, {"member": "e⁻ + SnH2Cl2 → SnHCl2⁻ + H", "ωB97M-V": -0.21, "PBE0-D3(BJ)": -0.26, "r²SCAN-D4": -0.26, "B2GP-PLYP-D3(BJ)": -0.32, "CCSD(T)": -0.21}], "agreement": {"margin": 0.05, "all methods": {"on_each_member's_sign": {"agree": 8, "disagree": 1, "too_close_to_tell": 2}, "on_each_pair's_order": {"agree": 49, "disagree": 3, "too_close_to_tell": 3}}, "PBE0-D3(BJ) against ωB97M-V": {"on_each_member's_sign": {"agree": 10, "disagree": 0, "too_close_to_tell": 1}, "on_each_pair's_order": {"agree": 52, "disagree": 2, "too_close_to_tell": 1}, "mean_difference": -0.0118, "mean_absolute_difference_as_percent_of_the_mean_size": 11.0, "mean_absolute_difference_in_changes_between_members_as_percent_of_their_mean_size": 13.2}, "r²SCAN-D4 against ωB97M-V": {"on_each_member's_sign": {"agree": 8, "disagree": 1, "too_close_to_tell": 2}, "on_each_pair's_order": {"agree": 49, "disagree": 3, "too_close_to_tell": 3}, "mean_difference": 0.125, "mean_absolute_difference_as_percent_of_the_mean_size": 20.6, "mean_absolute_difference_in_changes_between_members_as_percent_of_their_mean_size": 23.0}, "B2GP-PLYP-D3(BJ) against ωB97M-V": {"on_each_member's_sign": {"agree": 10, "disagree": 0, "too_close_to_tell": 1}, "on_each_pair's_order": {"agree": 51, "disagree": 3, "too_close_to_tell": 1}, "mean_difference": 0.0509, "mean_absolute_difference_as_percent_of_the_mean_size": 10.1, "mean_absolute_difference_in_changes_between_members_as_percent_of_their_mean_size": 10.7}, "CCSD(T) against ωB97M-V": {"on_each_member's_sign": {"agree": 10, "disagree": 0, "too_close_to_tell": 1}, "on_each_pair's_order": {"agree": 51, "disagree": 2, "too_close_to_tell": 2}, "mean_difference": 0.0618, "mean_absolute_difference_as_percent_of_the_mean_size": 12.1, "mean_absolute_difference_in_changes_between_members_as_percent_of_their_mean_size": 15.0}}}]}